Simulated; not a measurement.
{"series": "on α-cristobalite SiO₂(101) with 4.9 single silanols per nm²: first M(NMe₂)₄ binds at O–H and loses NMe₂ as HNMe₂; and in this step N₂H₄ replaces the grafted group's NMe₂ with NHNH₂, releasing HNMe₂", "what_changes": "the central atom M", "about": "These values are gathered from the members' own records, and the series may have further members that aren't given here. A pair of members is compared in the methods that have both. The methods disagree on it if two put it in opposite orders, each by more than any stated margin, and it's otherwise too close to tell if one is within that margin. Signs are counted likewise. A percentage is null where the mean size is within the margin. Agreement between methods doesn't show that they're right.", "quantities": [{"quantity": "the barrier from the lowest earlier minimum on the surface to the saddle, in eV", "methods_and_checks": ["Plane-wave PAW DFT on slabs in VASP 6.6.1, with no zero-point terms. A learned potential proposed the structures, r²SCAN+rVV10 converged them, and any other method is a single point on those. This sort of step missed our check against measurements. Against 4 measured apparent activation energies, of silanes with silica's OH and of water with Al–CH₃, with zero-point terms added, r²SCAN+rVV10 was off by 0.27 eV on average (31% of their mean size), and too low in 2. On the same structures the error was 0.26 eV (30%) in HSE06-D3(BJ), 0.28 eV (33%) in rev-vdW-DF2, 0.48 eV (56%) in RPBE. Of 5 differences over 0.3 eV between those cases, r²SCAN+rVV10 had the right sign in 3, and was off by 0.45 eV (55%) on average. One reference was measured in supercritical CO₂, and one is our slope through two measured rates. No barrier of a metal precursor, or on a nitride, was checked. As a rough test of energies, one molecule's ligand exchanges in r²SCAN+rVV10 released this share of a whole cycle's measured heat, which includes the film's condensation: 72% for Al₂O₃. These checks, and any counts of repeated searches, are from calculations in our DFT code, another code. On our DFT code's structures for 81 cases, VASP's barriers and energies differed from that code's by a mean 0.016 eV in r²SCAN+rVV10 (1.4% of their mean size), by 0.009 eV or less in HSE06-D3(BJ) and RPBE (under 1%), and by 0.031 eV in rev-vdW-DF2 (3%). In the 38 quickest of 64 cases that were repeated whole, r²SCAN+rVV10's values differed by a median 0.013 eV (1%). But three of those searches ended with another path or site, and had values up to fourfold, or 1.5 eV, apart. RPBE has no dispersion term, so can put a state that dispersion binds, as it does a large adsorbed molecule, far too high. The methods' agreement is therefore also counted without it. A value “on a cluster” is a hybrid's on the slab, corrected to the named method on a cluster that is cut from it, and so isn't independent of that hybrid's."], "members": [{"member": "Sn", "note": "Its own record lists a doubt.", "r²SCAN+rVV10": 0.07, "HSE06-D3(BJ)": 0.1, "rev-vdW-DF2": 0.05, "RPBE": 0.1, "ωB97M-V on a cluster": 0.16}, {"member": "Zr", "note": "Its own record lists a doubt. It counts from a metastable form of the surface, which other members may not.", "r²SCAN+rVV10": 0.69, "HSE06-D3(BJ)": 0.73, "rev-vdW-DF2": 0.67, "RPBE": 0.67, "ωB97M-V on a cluster": 0.9}], "agreement": {"margin": 0.03, "all methods but RPBE and ωB97M-V on a cluster": {"on_each_member's_sign": {"agree": 2, "disagree": 0}, "on_each_pair's_order": {"agree": 1, "disagree": 0}}, "all methods": {"on_each_member's_sign": {"agree": 2, "disagree": 0}, "on_each_pair's_order": {"agree": 1, "disagree": 0}}, "HSE06-D3(BJ) against r²SCAN+rVV10": {"on_each_member's_sign": {"agree": 2, "disagree": 0}, "on_each_pair's_order": {"agree": 1, "disagree": 0}, "mean_difference": 0.035, "mean_absolute_difference_as_percent_of_the_mean_size": 9.2, "mean_absolute_difference_in_changes_between_members_as_percent_of_their_mean_size": 1.6}, "rev-vdW-DF2 against r²SCAN+rVV10": {"on_each_member's_sign": {"agree": 2, "disagree": 0}, "on_each_pair's_order": {"agree": 1, "disagree": 0}, "mean_difference": -0.02, "mean_absolute_difference_as_percent_of_the_mean_size": 5.3, "mean_absolute_difference_in_changes_between_members_as_percent_of_their_mean_size": 0.0}, "RPBE against r²SCAN+rVV10": {"on_each_member's_sign": {"agree": 2, "disagree": 0}, "on_each_pair's_order": {"agree": 1, "disagree": 0}, "mean_difference": 0.005, "mean_absolute_difference_as_percent_of_the_mean_size": 6.6, "mean_absolute_difference_in_changes_between_members_as_percent_of_their_mean_size": 8.1}, "ωB97M-V on a cluster against r²SCAN+rVV10": {"on_each_member's_sign": {"agree": 2, "disagree": 0}, "on_each_pair's_order": {"agree": 1, "disagree": 0}, "mean_difference": 0.15, "mean_absolute_difference_as_percent_of_the_mean_size": 39.5, "mean_absolute_difference_in_changes_between_members_as_percent_of_their_mean_size": 19.4}}}, {"quantity": "the largest rise on the whole way from the reactants to the products, any desorption included, in eV", "methods_and_checks": ["Plane-wave PAW DFT on slabs in VASP 6.6.1, with no zero-point terms. A learned potential proposed the structures, r²SCAN+rVV10 converged them, and any other method is a single point on those. This sort of step missed our check against measurements. Against 4 measured apparent activation energies, of silanes with silica's OH and of water with Al–CH₃, with zero-point terms added, r²SCAN+rVV10 was off by 0.27 eV on average (31% of their mean size), and too low in 2. On the same structures the error was 0.26 eV (30%) in HSE06-D3(BJ), 0.28 eV (33%) in rev-vdW-DF2, 0.48 eV (56%) in RPBE. Of 5 differences over 0.3 eV between those cases, r²SCAN+rVV10 had the right sign in 3, and was off by 0.45 eV (55%) on average. One reference was measured in supercritical CO₂, and one is our slope through two measured rates. No barrier of a metal precursor, or on a nitride, was checked. As a rough test of energies, one molecule's ligand exchanges in r²SCAN+rVV10 released this share of a whole cycle's measured heat, which includes the film's condensation: 72% for Al₂O₃. These checks, and any counts of repeated searches, are from calculations in our DFT code, another code. On our DFT code's structures for 81 cases, VASP's barriers and energies differed from that code's by a mean 0.016 eV in r²SCAN+rVV10 (1.4% of their mean size), by 0.009 eV or less in HSE06-D3(BJ) and RPBE (under 1%), and by 0.031 eV in rev-vdW-DF2 (3%). In the 38 quickest of 64 cases that were repeated whole, r²SCAN+rVV10's values differed by a median 0.013 eV (1%). But three of those searches ended with another path or site, and had values up to fourfold, or 1.5 eV, apart. RPBE has no dispersion term, so can put a state that dispersion binds, as it does a large adsorbed molecule, far too high. The methods' agreement is therefore also counted without it. A value “on a cluster” is a hybrid's on the slab, corrected to the named method on a cluster that is cut from it, and so isn't independent of that hybrid's."], "members": [{"member": "Sn", "note": "Its own record lists a doubt.", "r²SCAN+rVV10": 0.88, "HSE06-D3(BJ)": 0.68, "rev-vdW-DF2": 0.74, "RPBE": 0.1, "ωB97M-V on a cluster": 0.71}, {"member": "Zr", "note": "Its own record lists a doubt. It counts from a metastable form of the surface, which other members may not.", "r²SCAN+rVV10": 0.69, "HSE06-D3(BJ)": 0.73, "rev-vdW-DF2": 0.67, "RPBE": 0.67, "ωB97M-V on a cluster": 0.9}], "agreement": {"margin": 0.03, "all methods but RPBE and ωB97M-V on a cluster": {"on_each_member's_sign": {"agree": 2, "disagree": 0}, "on_each_pair's_order": {"agree": 0, "disagree": 1}}, "all methods": {"on_each_member's_sign": {"agree": 2, "disagree": 0}, "on_each_pair's_order": {"agree": 0, "disagree": 1}}, "HSE06-D3(BJ) against r²SCAN+rVV10": {"on_each_member's_sign": {"agree": 2, "disagree": 0}, "on_each_pair's_order": {"agree": 0, "disagree": 1}, "mean_difference": -0.08, "mean_absolute_difference_as_percent_of_the_mean_size": 15.3, "mean_absolute_difference_in_changes_between_members_as_percent_of_their_mean_size": 126.3}, "rev-vdW-DF2 against r²SCAN+rVV10": {"on_each_member's_sign": {"agree": 2, "disagree": 0}, "on_each_pair's_order": {"agree": 1, "disagree": 0}, "mean_difference": -0.08, "mean_absolute_difference_as_percent_of_the_mean_size": 10.2, "mean_absolute_difference_in_changes_between_members_as_percent_of_their_mean_size": 63.2}, "RPBE against r²SCAN+rVV10": {"on_each_member's_sign": {"agree": 2, "disagree": 0}, "on_each_pair's_order": {"agree": 0, "disagree": 1}, "mean_difference": -0.4, "mean_absolute_difference_as_percent_of_the_mean_size": 51.0, "mean_absolute_difference_in_changes_between_members_as_percent_of_their_mean_size": 400.0}, "ωB97M-V on a cluster against r²SCAN+rVV10": {"on_each_member's_sign": {"agree": 2, "disagree": 0}, "on_each_pair's_order": {"agree": 0, "disagree": 1}, "mean_difference": 0.02, "mean_absolute_difference_as_percent_of_the_mean_size": 24.2, "mean_absolute_difference_in_changes_between_members_as_percent_of_their_mean_size": 200.0}}}, {"quantity": "the saddle's energy from the gas, in eV", "methods_and_checks": ["Plane-wave PAW DFT on slabs in VASP 6.6.1, with no zero-point terms. A learned potential proposed the structures, r²SCAN+rVV10 converged them, and any other method is a single point on those. This sort of step missed our check against measurements. Against 4 measured apparent activation energies, of silanes with silica's OH and of water with Al–CH₃, with zero-point terms added, r²SCAN+rVV10 was off by 0.27 eV on average (31% of their mean size), and too low in 2. On the same structures the error was 0.26 eV (30%) in HSE06-D3(BJ), 0.28 eV (33%) in rev-vdW-DF2, 0.48 eV (56%) in RPBE. Of 5 differences over 0.3 eV between those cases, r²SCAN+rVV10 had the right sign in 3, and was off by 0.45 eV (55%) on average. One reference was measured in supercritical CO₂, and one is our slope through two measured rates. No barrier of a metal precursor, or on a nitride, was checked. As a rough test of energies, one molecule's ligand exchanges in r²SCAN+rVV10 released this share of a whole cycle's measured heat, which includes the film's condensation: 72% for Al₂O₃. These checks, and any counts of repeated searches, are from calculations in our DFT code, another code. On our DFT code's structures for 81 cases, VASP's barriers and energies differed from that code's by a mean 0.016 eV in r²SCAN+rVV10 (1.4% of their mean size), by 0.009 eV or less in HSE06-D3(BJ) and RPBE (under 1%), and by 0.031 eV in rev-vdW-DF2 (3%). In the 38 quickest of 64 cases that were repeated whole, r²SCAN+rVV10's values differed by a median 0.013 eV (1%). But three of those searches ended with another path or site, and had values up to fourfold, or 1.5 eV, apart. RPBE has no dispersion term, so can put a state that dispersion binds, as it does a large adsorbed molecule, far too high. The methods' agreement is therefore also counted without it. A value “on a cluster” is a hybrid's on the slab, corrected to the named method on a cluster that is cut from it, and so isn't independent of that hybrid's."], "members": [{"member": "Sn", "note": "Its own record lists a doubt.", "r²SCAN+rVV10": -0.89, "HSE06-D3(BJ)": -0.69, "rev-vdW-DF2": -0.77, "RPBE": 0.1, "ωB97M-V on a cluster": -0.62}, {"member": "Zr", "note": "Its own record lists a doubt. It counts from a metastable form of the surface, which other members may not.", "r²SCAN+rVV10": -0.29, "HSE06-D3(BJ)": -0.1, "rev-vdW-DF2": -0.19, "RPBE": 0.67, "ωB97M-V on a cluster": -0.01}], "agreement": {"margin": 0.03, "all methods but RPBE and ωB97M-V on a cluster": {"on_each_member's_sign": {"agree": 2, "disagree": 0}, "on_each_pair's_order": {"agree": 1, "disagree": 0}}, "all methods": {"on_each_member's_sign": {"agree": 0, "disagree": 2}, "on_each_pair's_order": {"agree": 1, "disagree": 0}}, "HSE06-D3(BJ) against r²SCAN+rVV10": {"on_each_member's_sign": {"agree": 2, "disagree": 0}, "on_each_pair's_order": {"agree": 1, "disagree": 0}, "mean_difference": 0.195, "mean_absolute_difference_as_percent_of_the_mean_size": 33.1, "mean_absolute_difference_in_changes_between_members_as_percent_of_their_mean_size": 1.7}, "rev-vdW-DF2 against r²SCAN+rVV10": {"on_each_member's_sign": {"agree": 2, "disagree": 0}, "on_each_pair's_order": {"agree": 1, "disagree": 0}, "mean_difference": 0.11, "mean_absolute_difference_as_percent_of_the_mean_size": 18.6, "mean_absolute_difference_in_changes_between_members_as_percent_of_their_mean_size": 3.3}, "RPBE against r²SCAN+rVV10": {"on_each_member's_sign": {"agree": 0, "disagree": 2}, "on_each_pair's_order": {"agree": 1, "disagree": 0}, "mean_difference": 0.975, "mean_absolute_difference_as_percent_of_the_mean_size": 165.3, "mean_absolute_difference_in_changes_between_members_as_percent_of_their_mean_size": 5.0}, "ωB97M-V on a cluster against r²SCAN+rVV10": {"on_each_member's_sign": {"agree": 1, "disagree": 0, "too_close_to_tell": 1}, "on_each_pair's_order": {"agree": 1, "disagree": 0}, "mean_difference": 0.275, "mean_absolute_difference_as_percent_of_the_mean_size": 46.6, "mean_absolute_difference_in_changes_between_members_as_percent_of_their_mean_size": 1.7}}}, {"quantity": "the adsorption energy, in eV", "methods_and_checks": ["Plane-wave PAW DFT on slabs in VASP 6.6.1, with no zero-point terms. A learned potential proposed the structures, r²SCAN+rVV10 converged them, and any other method is a single point on those. This sort of step missed our check against measurements. Against 4 measured apparent activation energies, of silanes with silica's OH and of water with Al–CH₃, with zero-point terms added, r²SCAN+rVV10 was off by 0.27 eV on average (31% of their mean size), and too low in 2. On the same structures the error was 0.26 eV (30%) in HSE06-D3(BJ), 0.28 eV (33%) in rev-vdW-DF2, 0.48 eV (56%) in RPBE. Of 5 differences over 0.3 eV between those cases, r²SCAN+rVV10 had the right sign in 3, and was off by 0.45 eV (55%) on average. One reference was measured in supercritical CO₂, and one is our slope through two measured rates. No barrier of a metal precursor, or on a nitride, was checked. As a rough test of energies, one molecule's ligand exchanges in r²SCAN+rVV10 released this share of a whole cycle's measured heat, which includes the film's condensation: 72% for Al₂O₃. These checks, and any counts of repeated searches, are from calculations in our DFT code, another code. On our DFT code's structures for 81 cases, VASP's barriers and energies differed from that code's by a mean 0.016 eV in r²SCAN+rVV10 (1.4% of their mean size), by 0.009 eV or less in HSE06-D3(BJ) and RPBE (under 1%), and by 0.031 eV in rev-vdW-DF2 (3%). In the 38 quickest of 64 cases that were repeated whole, r²SCAN+rVV10's values differed by a median 0.013 eV (1%). But three of those searches ended with another path or site, and had values up to fourfold, or 1.5 eV, apart. RPBE has no dispersion term, so can put a state that dispersion binds, as it does a large adsorbed molecule, far too high. The methods' agreement is therefore also counted without it. A value “on a cluster” is a hybrid's on the slab, corrected to the named method on a cluster that is cut from it, and so isn't independent of that hybrid's."], "members": [{"member": "Sn", "note": "Its own record lists a doubt.", "r²SCAN+rVV10": -0.96, "HSE06-D3(BJ)": -0.78, "rev-vdW-DF2": -0.82, "RPBE": 0.0, "ωB97M-V on a cluster": -0.78}, {"member": "Zr", "note": "Its own record lists a doubt. It counts from a metastable form of the surface, which other members may not.", "r²SCAN+rVV10": -0.98, "HSE06-D3(BJ)": -0.83, "rev-vdW-DF2": -0.86, "RPBE": 0.01, "ωB97M-V on a cluster": -0.91}], "agreement": {"margin": 0.03, "all methods but RPBE and ωB97M-V on a cluster": {"on_each_member's_sign": {"agree": 2, "disagree": 0}, "on_each_pair's_order": {"agree": 0, "disagree": 0, "too_close_to_tell": 1}}, "all methods": {"on_each_member's_sign": {"agree": 0, "disagree": 0, "too_close_to_tell": 2}, "on_each_pair's_order": {"agree": 0, "disagree": 0, "too_close_to_tell": 1}}, "HSE06-D3(BJ) against r²SCAN+rVV10": {"on_each_member's_sign": {"agree": 2, "disagree": 0}, "on_each_pair's_order": {"agree": 0, "disagree": 0, "too_close_to_tell": 1}, "mean_difference": 0.165, "mean_absolute_difference_as_percent_of_the_mean_size": 17.0, "mean_absolute_difference_in_changes_between_members_as_percent_of_their_mean_size": null}, "rev-vdW-DF2 against r²SCAN+rVV10": {"on_each_member's_sign": {"agree": 2, "disagree": 0}, "on_each_pair's_order": {"agree": 0, "disagree": 0, "too_close_to_tell": 1}, "mean_difference": 0.13, "mean_absolute_difference_as_percent_of_the_mean_size": 13.4, "mean_absolute_difference_in_changes_between_members_as_percent_of_their_mean_size": null}, "RPBE against r²SCAN+rVV10": {"on_each_member's_sign": {"agree": 0, "disagree": 0, "too_close_to_tell": 2}, "on_each_pair's_order": {"agree": 0, "disagree": 0, "too_close_to_tell": 1}, "mean_difference": 0.975, "mean_absolute_difference_as_percent_of_the_mean_size": 100.5, "mean_absolute_difference_in_changes_between_members_as_percent_of_their_mean_size": null}, "ωB97M-V on a cluster against r²SCAN+rVV10": {"on_each_member's_sign": {"agree": 2, "disagree": 0}, "on_each_pair's_order": {"agree": 0, "disagree": 0, "too_close_to_tell": 1}, "mean_difference": 0.125, "mean_absolute_difference_as_percent_of_the_mean_size": 12.9, "mean_absolute_difference_in_changes_between_members_as_percent_of_their_mean_size": null}}}, {"quantity": "the reaction energy, in eV", "methods_and_checks": ["Plane-wave PAW DFT on slabs in VASP 6.6.1, with no zero-point terms. A learned potential proposed the structures, r²SCAN+rVV10 converged them, and any other method is a single point on those. This sort of step missed our check against measurements. Against 4 measured apparent activation energies, of silanes with silica's OH and of water with Al–CH₃, with zero-point terms added, r²SCAN+rVV10 was off by 0.27 eV on average (31% of their mean size), and too low in 2. On the same structures the error was 0.26 eV (30%) in HSE06-D3(BJ), 0.28 eV (33%) in rev-vdW-DF2, 0.48 eV (56%) in RPBE. Of 5 differences over 0.3 eV between those cases, r²SCAN+rVV10 had the right sign in 3, and was off by 0.45 eV (55%) on average. One reference was measured in supercritical CO₂, and one is our slope through two measured rates. No barrier of a metal precursor, or on a nitride, was checked. As a rough test of energies, one molecule's ligand exchanges in r²SCAN+rVV10 released this share of a whole cycle's measured heat, which includes the film's condensation: 72% for Al₂O₃. These checks, and any counts of repeated searches, are from calculations in our DFT code, another code. On our DFT code's structures for 81 cases, VASP's barriers and energies differed from that code's by a mean 0.016 eV in r²SCAN+rVV10 (1.4% of their mean size), by 0.009 eV or less in HSE06-D3(BJ) and RPBE (under 1%), and by 0.031 eV in rev-vdW-DF2 (3%). In the 38 quickest of 64 cases that were repeated whole, r²SCAN+rVV10's values differed by a median 0.013 eV (1%). But three of those searches ended with another path or site, and had values up to fourfold, or 1.5 eV, apart. RPBE has no dispersion term, so can put a state that dispersion binds, as it does a large adsorbed molecule, far too high. The methods' agreement is therefore also counted without it. A value “on a cluster” is a hybrid's on the slab, corrected to the named method on a cluster that is cut from it, and so isn't independent of that hybrid's."], "members": [{"member": "Sn", "note": "Its own record lists a doubt.", "r²SCAN+rVV10": -0.22, "HSE06-D3(BJ)": -0.2, "rev-vdW-DF2": -0.2, "RPBE": -0.28}, {"member": "Zr", "note": "Its own record lists a doubt. It counts from a metastable form of the surface, which other members may not.", "r²SCAN+rVV10": -0.45, "HSE06-D3(BJ)": -0.42, "rev-vdW-DF2": -0.42, "RPBE": -0.44}], "agreement": {"margin": 0.03, "all methods but RPBE": {"on_each_member's_sign": {"agree": 2, "disagree": 0}, "on_each_pair's_order": {"agree": 1, "disagree": 0}}, "all methods": {"on_each_member's_sign": {"agree": 2, "disagree": 0}, "on_each_pair's_order": {"agree": 1, "disagree": 0}}, "HSE06-D3(BJ) against r²SCAN+rVV10": {"on_each_member's_sign": {"agree": 2, "disagree": 0}, "on_each_pair's_order": {"agree": 1, "disagree": 0}, "mean_difference": 0.025, "mean_absolute_difference_as_percent_of_the_mean_size": 7.5, "mean_absolute_difference_in_changes_between_members_as_percent_of_their_mean_size": 4.3}, "rev-vdW-DF2 against r²SCAN+rVV10": {"on_each_member's_sign": {"agree": 2, "disagree": 0}, "on_each_pair's_order": {"agree": 1, "disagree": 0}, "mean_difference": 0.025, "mean_absolute_difference_as_percent_of_the_mean_size": 7.5, "mean_absolute_difference_in_changes_between_members_as_percent_of_their_mean_size": 4.3}, "RPBE against r²SCAN+rVV10": {"on_each_member's_sign": {"agree": 2, "disagree": 0}, "on_each_pair's_order": {"agree": 1, "disagree": 0}, "mean_difference": -0.025, "mean_absolute_difference_as_percent_of_the_mean_size": 10.4, "mean_absolute_difference_in_changes_between_members_as_percent_of_their_mean_size": 30.4}}}]}